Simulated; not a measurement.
{"formula": "Ba2YbCu3O7", "space_group": "Pmmm", "property": "electric field gradients and quadrupole couplings", "method": {"name": "r²SCAN", "program": "dft", "known_error": "In our tests on 74 crystals, none a known magnet or with a U, 83 quadrupole couplings lay typically 10% from the measured ones, but small ones can be far off, and in four salts with nearly degenerate d orbitals Fe's Mössbauer splittings were mostly 1.6 to 3 times too large."}, "notes": ["The gradients are for atoms at rest. Vzz is the tensor's principal value of largest size. A coupling is the size of eQVzz/h, for the isotope's tabulated quadrupole moment Q (Stone, IAEA, INDC(NDS)-0833, 2021). A site's number counts its element's sites in the structure's order.", "Spin–orbit coupling is left out, which can move the gradients at and beside Yb. In our tests it moved some heavy elements' by next to nothing, and Bi's in Bi₂Se₃ by over half.", "The gradients are those of the magnetic state, whose order, uneven filling of the orbitals or slight distortion can give a site a gradient or an asymmetry that the structure's symmetry forbids. Where it makes a site's atoms differ, the largest is given. An NQR line leaves out the hyperfine field of that order, which would split it.", "The remaining notes are on the crystal's structure and ground state.", "r²SCAN binds trivalent Yb too weakly, by about 0.6 eV for each Yb atom beyond its usual error, and divalent YbCl₂ by 0.4, in our tests against measurement. It also puts Yb's filled 4f levels too high, which narrows the gap of a compound of divalent Yb or closes it. r²SCAN binds monovalent Cu in oxides too weakly against divalent Cu and the metal, by about 0.1 eV for each Cu atom in our test against measurement. So it makes Cu₂O unstable against CuO and Cu, though the real one is stable.", "r²SCAN can give a metal moments that are too large, or that the real one lacks, and can choose the wrong order."], "caution": "Some of these results are doubtful; see the notes after them.", "structure": {"cell": {"a": 3.801, "b": 3.858, "c": 11.616}, "sites": [["Ba", "2q", 0, 0, 0.3173], ["Yb", "1a", 0, 0, 0], ["Cu", "1h", 0.5, 0.5, 0.5], ["Cu", "2t", 0.5, 0.5, 0.1427], ["O", "1d", 0.5, 0, 0.5], ["O", "2r", 0, 0.5, 0.1197], ["O", "2s", 0.5, 0, 0.12], ["O", "2t", 0.5, 0.5, 0.3406]], "relaxed_in": "r²SCAN", "starting_structure": "a calculated one from the Open Quantum Materials Database"}, "values": {"sites": {"Ba": {"Vzz_1e21_V_per_m2": 10.9, "asymmetry": 0.89, "isotope": "137Ba", "quadrupole_coupling_size_MHz": 62.4, "highest_NQR_line_MHz": 35.1}, "Yb": {"Vzz_1e21_V_per_m2": null}, "Cu1": {"Vzz_1e21_V_per_m2": 6.83, "asymmetry": 0.64, "Vzz_axis": "along b (towards a neighbouring O)", "isotope": "63Cu", "quadrupole_coupling_size_MHz": 36.3, "highest_NQR_line_MHz": 19.3}, "Cu2": {"Vzz_1e21_V_per_m2": -7.8, "asymmetry": 0.03, "Vzz_axis": "along c", "isotope": "63Cu", "quadrupole_coupling_size_MHz": 41.5, "highest_NQR_line_MHz": 20.8}, "O1": {"Vzz_1e21_V_per_m2": 18.7, "asymmetry": 0.42, "isotope": "17O", "quadrupole_coupling_size_MHz": 11.6, "highest_NQR_line_MHz": 3.37}, "O2": {"Vzz_1e21_V_per_m2": 11.3, "asymmetry": 0.18, "isotope": "17O", "quadrupole_coupling_size_MHz": 6.98, "highest_NQR_line_MHz": 2.08}, "O3": {"Vzz_1e21_V_per_m2": 11.4, "asymmetry": 0.17, "isotope": "17O", "quadrupole_coupling_size_MHz": 7.06, "highest_NQR_line_MHz": 2.11}, "O4": {"Vzz_1e21_V_per_m2": 12.8, "asymmetry": 0.29, "isotope": "17O", "quadrupole_coupling_size_MHz": 7.95, "highest_NQR_line_MHz": 2.35}}}, "ground_state": {"method": "r²SCAN", "program": "dft", "energy_above_hull_meV_per_atom": 9, "magnetic_order": "antiferromagnetic"}, "notes_on_the_results": {"notes": ["In 10²¹ V/m², Vzz comes out as −3.22 (asymmetry 0.87) at Yb. That isn't given as a value, since the f shell may be partly filled, and this calculation can't be relied on for which of its orbitals are filled.", "By Löwdin's projections, Cu1's d orbitals hold 9.26 electrons, and dxy + dx²−y² − (dxz + dyz)/2 − dz² is +0.23, with z along the axis of Vzz; Cu2's d orbitals hold 9.30 electrons, and dxy + dx²−y² − (dxz + dyz)/2 − dz² is −0.47, with z along the axis of Vzz. These counts move charge from anions to cations, so they compare only between sites with like neighbours, and to about 0.03 electron. A positive imbalance makes Vzz more positive, but uneven p orbitals, which aren't counted, often outweigh it.", "At Ba, O1, O2, O3 and O4, a coarser mesh of k-points may change the gradient by up to a quarter, or by 0.04 × 10²¹ V/m² where it is small.", "Where the asymmetry is near 1, Vzz's sign and axis say little.", "The remaining notes are on the crystal's structure and ground state.", "With an open 4f shell on Yb, the crystal may really have a gap: in our tests r²SCAN left none in NaYbS₂, to which HSE06 gave 2.2 eV.", "Spin–orbit coupling takes the ground state's density of states at the Fermi level from 0.20 to 0.13 per eV per atom."]}, "run_times": {"this_property": ["r²SCAN single point with electric field gradients, 2 runs (26 atoms, spin-polarised): 2.9 min (180 k-points) and 3.4 min (300 k-points) on 16 vCPUs (AMD EPYC).", "r²SCAN single point (26 atoms, 300 k-points, spin-polarised): 3.9 min on 16 vCPUs (AMD EPYC).", "Together these used 2.7 vCPU-hours."]}}